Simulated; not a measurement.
{"formula": "YNi4Zn8", "space_group": "I4/mmm", "property": "electric field gradients and quadrupole couplings", "method": {"name": "r²SCAN", "program": "our DFT code", "known_error": "In our tests on 74 crystals, 83 quadrupole couplings of various elements lay typically 10% from the measured ones, and within 25% four times in five, though small ones can be far off."}, "notes": ["The gradients are for atoms at rest. Vzz is the tensor's principal value of largest size. A coupling is the size of eQVzz/h, for the isotope's tabulated quadrupole moment Q (Stone, IAEA, INDC(NDS)-0833, 2021). A site's number counts its element's sites in the structure's order.", "The gradient at Ni is less sure than the known error says. In our repeats of gradients over 0.3 × 10²¹ V/m² that passed our other checks, our DFT code's and VASP's sizes differed by over a quarter at 17 of 48 sites of Ni and 12 of 44 of Ir, against 4% of all others."], "caution": "Some of these results are doubtful; see the notes after them.", "values": {"sites": {"Y": {"Vzz_1e21_V_per_m2": 6.51, "asymmetry": 0.0}, "Ni": {"Vzz_1e21_V_per_m2": -2.79, "asymmetry": 0.23, "isotope": "61Ni", "quadrupole_coupling_size_MHz": 10.9, "highest_NQR_line_MHz": 5.51}, "Zn1": {"Vzz_1e21_V_per_m2": -5.29, "asymmetry": 0.29, "Vzz_axis": "at right angles to c", "isotope": "67Zn", "quadrupole_coupling_size_MHz": 15.6, "highest_NQR_line_MHz": 4.61}, "Zn2": {"Vzz_1e21_V_per_m2": -6.13, "asymmetry": 0.69, "Vzz_axis": "at right angles to c", "isotope": "67Zn", "quadrupole_coupling_size_MHz": 18.1, "highest_NQR_line_MHz": 5.03}}}, "structure": {"cell": {"a": 8.459, "c": 4.984}, "sites": [["Y", "2a", 0, 0, 0], ["Ni", "8f", 0.25, 0.25, 0.25], ["Zn", "8i", 0.3435, 0, 0], ["Zn", "8j", 0.2758, 0.5, 0]], "relaxed_in": "r²SCAN", "starting_structure": "a calculated one from the Open Quantum Materials Database"}, "ground_state": {"method": "r²SCAN", "program": "our DFT code", "energy_above_hull_meV_per_atom": 15, "magnetic_order": "none"}, "notes_on_the_results": {"notes": ["At Y and Ni, a coarser mesh of k-points may change the gradient by up to a quarter, or by 0.04 × 10²¹ V/m² where it is small."]}, "run_times": {"this_property": ["Our DFT code, r²SCAN single point with electric field gradients (13 atoms, 1,215 k-points): 15 s on 16 vCPUs (AMD EPYC).", "Our DFT code, r²SCAN single point with electric field gradients (13 atoms, 500 k-points): 27 s on 4 vCPUs (AMD EPYC).", "Together these used 5.8 vCPU-minutes."]}}